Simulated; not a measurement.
{"formula": "Sc4Ni2Ru", "space_group": "R-3m", "property": "electric field gradients and quadrupole couplings", "method": {"name": "r²SCAN", "program": "our DFT code", "known_error": "In our tests on 74 crystals, 83 quadrupole couplings of various elements lay typically 10% from the measured ones, and within 25% four times in five, though small ones can be far off."}, "notes": ["The gradients are for atoms at rest. Vzz is the tensor's principal value of largest size. A coupling is the size of eQVzz/h, for the isotope's tabulated quadrupole moment Q (Stone, IAEA, INDC(NDS)-0833, 2021). A site's number counts its element's sites in the structure's order.", "The gradient at Ni is less sure than the known error says. In our repeats of gradients over 0.3 × 10²¹ V/m² that passed our other checks, our DFT code's and VASP's sizes differed by over a quarter at 17 of 48 sites of Ni and 12 of 44 of Ir, against 4% of all others."], "caution": "Some of these results are doubtful; see the notes after them.", "structure": {"cell": {"a": 4.448, "c": 21.742}, "sites": [["Sc", "6c", 0, 0, 0.1252], ["Sc", "6c", 0, 0, 0.3772], ["Ni", "6c", 0, 0, 0.253], ["Ru", "3a", 0, 0, 0]], "relaxed_in": "r²SCAN", "starting_structure": "a calculated one from the Alexandria database"}, "values": {"sites": {"Sc1": {"Vzz_1e21_V_per_m2": -3.37, "asymmetry": 0.0, "Vzz_axis": "along c (along its bonds to Ni and Ru)", "isotope": "45Sc", "quadrupole_coupling_size_MHz": 17.9, "highest_NQR_line_MHz": 3.84}, "Sc2": {"Vzz_1e21_V_per_m2": 2.79, "asymmetry": 0.0, "Vzz_axis": "along c (towards a neighbouring Ni)", "isotope": "45Sc", "quadrupole_coupling_size_MHz": 14.8, "highest_NQR_line_MHz": 3.18}, "Ni": {"Vzz_1e21_V_per_m2": -1.15, "asymmetry": 0.0, "isotope": "61Ni", "quadrupole_coupling_size_MHz": 4.49, "highest_NQR_line_MHz": 2.25}, "Ru": {"Vzz_1e21_V_per_m2": 0.65, "asymmetry": 0.0, "isotope": "101Ru", "quadrupole_coupling_size_MHz": 7.22, "highest_NQR_line_MHz": 2.17}}}, "ground_state": {"method": "r²SCAN", "program": "our DFT code", "energy_above_hull_meV_per_atom": 46, "magnetic_order": "none"}, "notes_on_the_results": {"notes": ["At Ni and Ru, a coarser mesh of k-points may change the gradient by up to a quarter, or by 0.04 × 10²¹ V/m² where it is small."]}, "run_times": {"this_property": ["Our DFT code, r²SCAN single point with electric field gradients (7 atoms, 4,000 k-points): 17 s on 16 vCPUs (AMD EPYC).", "Our DFT code, r²SCAN single point with electric field gradients (7 atoms, 1,372 k-points): 29 s on 4 vCPUs (Intel Xeon).", "Together these used 6.5 vCPU-minutes."]}}